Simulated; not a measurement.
{"formula": "FeC6H2O4N2·2H2O", "space_group": "P-1", "property": "surface energy and band edges", "of": {"face": "(0 1 0)", "termination": "H, with O at 0.34 Å, H at 0.70 Å and O at 0.84 Å beneath it as cut"}, "method": {"name": "r²SCAN+rVV10 on a slab, with HSE06 for the band edges that are marked so", "program": "dft", "known_error": "Magnets with a gap are untested, and on ten faces of other crystals ionisation energies were on average 0.8 eV too low in r²SCAN and 0.4 eV off in HSE06, and up to 1.7 and 1.1 too low."}, "notes": ["The slab was started in the crystal's magnetic order, and no other was tried at the face.", "Layers, chains or molecules can stay where the learned potential left them, with forces under the limit, so the outer atoms' moves are unsure.", "The moments are sizes, for each element's outermost atoms, however deep those lie. Each is within a sphere whose radius is about 0.4 of its atom's shortest bond, so a change in that bond at the face changes the value by that alone.", "The cut breaks only hydrogen bonds, 5.9 H···O (1.65 Å) per nm², for the two new faces together.", "The slab's atoms weren't shaken in DFT, so any distortion that orders the orbitals at the face may have been missed. In our tests with a U on six faces whose ions have a choice of orbitals, shaking lowered two surface energies, by 12 and 23%.", "The slab is bare and stoichiometric. A learned potential (PET-OMat) chose its cut and starting positions, from which r²SCAN+rVV10 relaxed it, with its middle held. A reconstruction may have been missed.", "The remaining notes are on the crystal's structure and ground state.", "Without a U, the gap in r²SCAN+rVV10 of a compound with moments on an open d shell can be several times too narrow.", "r²SCAN+rVV10 can choose the wrong magnetic order, or give one to a crystal that really has none."], "structure": {"cell": {"a": 4.98, "b": 6.353, "c": 6.96, "alpha": 99.25, "beta": 103.41, "gamma": 111.9}, "sites": [["Fe", "1a", 0, 0, 0], ["C", "2i", 0.0964, 0.875, 0.3841], ["C", "2i", 0.1072, 0.8574, 0.5809], ["C", "2i", 0.2172, 0.7448, 0.2549], ["O", "2i", 0.1936, 0.7762, 0.0751], ["O", "2i", 0.3356, 0.6231, 0.328], ["O", "2i", 0.4326, 0.2899, 0.125], ["N", "2i", 0.0126, 0.9833, 0.6994], ["H", "2i", 0.2004, 0.7451, 0.6443], ["H", "2i", 0.4207, 0.6856, 0.9508], ["H", "2i", 0.4298, 0.4375, 0.1955]], "relaxed_in": "r²SCAN+rVV10", "starting_structure": "a measured one from the Crystallography Open Database", "slab": {"atoms": 126, "thickness_A": 17.0, "surface_cell": {"a": 7.56, "b": 9.45, "gamma": 109.3}}}, "values": {"surface_energy_J_per_m2": 0.28, "ionisation_energy_eV": 4.73, "electron_affinity_eV": 4.44, "ionisation_energy_hse06_eV": 5.46, "electron_affinity_hse06_eV": 4.24, "gap_at_face_eV": 0.29, "tensile_surface_stress_averaged_over_directions_N_per_m": 0.0, "outer_atoms_move_out_from_slab_middle_A": {"H": 0.08}, "moment_within_spheres_of_topmost_atoms_μB": {"Fe": 3.6}, "their_moment_within_spheres_in_the_crystal_μB": {"Fe": 3.64}}, "ground_state": {"method": "r²SCAN+rVV10", "program": "dft", "energy_above_hull_meV_per_atom": 147, "magnetic_order": "antiferromagnetic"}, "notes_on_the_results": {"notes": ["The remaining notes are on the crystal's structure and ground state.", "Its volume ends 8% smaller than in the measured structure from which it began. The calculation leaves out thermal and zero-point expansion."]}, "run_times": {"this_property": ["The learned potential PET-OMat, first guess at the structure, which DFT may not use (42 atoms): 20 s on 4 vCPUs (Intel Xeon).", "The learned potential PET-OMat, screening and relaxations of candidate slabs, 5 runs: from 9 s (at most 96 atoms) to 16 min (at most 200 atoms, 10 faces) on 16 vCPUs, summing to 34 min.", "r²SCAN+rVV10 relaxation in a fixed cell, 8 runs (spin-polarised, cell with vacuum): from 52 s (84 atoms, 9 k-points, 7 steps) to 7.4 min (168 atoms, 6 k-points, 20 steps) on 16 vCPUs (AMD EPYC), summing to 24 min.", "r²SCAN+rVV10 single point, 15 runs (spin-polarised): from 18 s (42 atoms, 108 k-points) to 5.1 min (252 atoms, 9 k-points, cell with vacuum) on 16 vCPUs, summing to 26 min.", "r²SCAN+rVV10 single point with band energies, 6 runs (spin-polarised): from 10 s (42 atoms, 30 k-points, bands at 1 k-point) to 6.7 min (252 atoms, 9 k-points, bands at 14 k-points, cell with vacuum) on 16 vCPUs, summing to 19 min.", "HSE06 single point with band energies (42 atoms, 30 k-points, bands at 1 k-point, spin-polarised): 93 s on 16 vCPUs (Intel Xeon).", "HSE06 single point, 4 runs (spin-polarised, cell with vacuum): from 3.8 min (126 atoms, 4 k-points) to 17 min (168 atoms, 4 k-points) on 16 vCPUs, summing to 43 min.", "Together these used 39 vCPU-hours.", "These runs were for 4 cuts of its faces together."]}}